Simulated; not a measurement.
{"formula": "SrAgAuSn2", "space_group": "I-4m2", "property": "Mössbauer parameters", "of": {"nucleus": "119Sn"}, "method": {"name": "r²SCAN", "program": "dft", "known_error": "In our tests its isomer shifts missed 27 measured ones by 0.12 mm/s on average, and its splittings were typically a quarter off, and too large for tin(II)."}, "notes": ["The parameters are for atoms at rest. Velocities are for the γ ray of 23.87 keV. The splitting has the sign of eQVzz, for the excited level's tabulated quadrupole moment Q of −132 mb (Stone, IAEA, INDC(NDS)-0833, 2021).", "The isomer shift is against CaSnO₃ or SnO₂, from the density at the nucleus by a straight line that is fitted to the measured shifts of 27 sites. How well it ranks similar crystals hasn't been tested.", "Spin–orbit coupling is left out, which can move the gradients at and beside Au and Sn. In our tests it moved some heavy elements' by next to nothing, and Bi's in Bi₂Se₃ by over half."], "values": {"sites": {"Sn": {"isomer_shift_mm_per_s": 1.93, "quadrupole_splitting_mm_per_s": -0.64, "Vzz_1e21_V_per_m2": 7.29, "asymmetry": 0.58, "Vzz_axis": "along c (towards a neighbouring Sn)"}}}, "structure": {"cell": {"a": 4.73, "c": 11.407}, "sites": [["Sr", "2a", 0, 0, 0], ["Ag", "2c", 0, 0.5, 0.25], ["Au", "2d", 0, 0.5, 0.75], ["Sn", "4e", 0, 0, 0.3757]], "relaxed_in": "r²SCAN", "starting_structure": "a calculated one from the Alexandria database"}, "ground_state": {"method": "r²SCAN", "program": "dft", "energy_above_hull_meV_per_atom": 21, "magnetic_order": "none"}, "notes_on_the_results": {"notes": ["By Löwdin's projections, Sn's valence shell holds 1.45 s and 3.07 p electrons, of which the p orbital along the axis of Vzz holds 0.90 electrons, and the two across it 1.09 each on average. These counts move charge from anions to cations, so they compare only between sites with like neighbours, and to about 0.03 electron. In our tests an imbalance of under 0.2 electron followed the gradient poorly. In a few test crystals an s electron was worth about +3.6 mm/s of shift, and a p electron −0.4."]}, "run_times": {"this_property": ["r²SCAN single point with electric field gradients, 2 runs (5 atoms): 29 s (1,600 k-points) and 48 s (3,200 k-points) on 4 vCPUs (AMD EPYC).", "r²SCAN single point (5 atoms, 864 k-points): 29 s on 4 vCPUs (AMD EPYC).", "Together these used 7.1 vCPU-minutes."]}}